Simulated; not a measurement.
{"formula": "CaYAgS3", "space_group": "Cmcm", "property": "effective masses", "method": {"name": "r²SCAN without spin–orbit coupling or phonons, as the bare bands' conductivity masses, averaged over each edge's carriers at 300 K", "program": "The DFT code and BoltzTraP2 26.3.1", "known_error": "In our tests against HSE06 with spin–orbit coupling, r²SCAN's mean masses were 8% off for the electrons of 12 semiconductors and 13% off for the holes of nine, which were mostly too light."}, "notes": ["A carrier's mass is the harmonic mean over directions.", "The distance to the next band is the least at one k-point, among the states within 0.1 eV of the edge.", "Coordinates of k are in the reciprocal axes of the conventional cell.", "The remaining notes are on the crystal's structure and ground state.", "r²SCAN puts Cu's and Ag's filled d levels too high, so such a compound's gap is typically 0.6 to 1.1 eV too narrow, and can close."], "structure": {"cell": {"a": 3.939, "b": 12.929, "c": 10.362}, "sites": [["Ag", "4c", 0, 0.4788, 0.25], ["Ca", "4c", 0, 0.7569, 0.25], ["Y", "4a", 0, 0, 0], ["S", "4c", 0, 0.0999, 0.25], ["S", "8f", 0, 0.3588, 0.0637]], "relaxed_in": "r²SCAN", "starting_structure": "a calculated one from the Alexandria database"}, "values": {"electron_mass_mₑ": 0.88, "electron_masses_by_direction_mₑ": {"along a": 0.48, "along c": 1.4, "along b": 1.6}, "electron_density_of_states_mass_mₑ": 1.0, "effective_density_of_conduction_states_at_300_K_per_cm3": 2.6e+19, "conduction_bottom_at": "zone-boundary point k = (0, 1, 0)", "distance_to_the_next_conduction_band_eV": 0.16, "hole_mass_mₑ": 0.99, "hole_masses_by_direction_mₑ": {"along c": 0.54, "along a": 1.4, "along b": 2.3}, "hole_density_of_states_mass_mₑ": 1.1, "effective_density_of_valence_states_at_300_K_per_cm3": 3e+19, "valence_top_at": "Γ", "distance_to_the_next_valence_band_eV": 0.06}, "ground_state": {"method": "r²SCAN", "program": "dft", "energy_above_hull_meV_per_atom": 87, "magnetic_order": "none"}, "run_times": {"this_property": ["r²SCAN single point with band energies (12 atoms, 48 k-points, bands at 50 k-points): 24 s on 4 vCPUs (Intel Xeon).", "r²SCAN single point with band energies, 4 runs (12 atoms, 48 k-points): from 9 s (bands at 248 k-points) to 11 s (bands at 320 k-points) on 16 vCPUs, summing to 40 s.", "BoltzTraP2, band interpolation and Boltzmann transport (12 atoms, 6 bands, 418 irreducible k-points): 5 s on 4 vCPUs (AMD EPYC).", "Together these used 13 vCPU-minutes."]}}